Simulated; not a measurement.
{"material": "amorphous SiO₂/largely crystalline HfO₂ with an oxide layer of Eu", "family": "dipole layers between amorphous silica and largely crystalline hafnia", "design": {"dopant": "Eu", "codopant": null, "share": 50}, "added_cations_1e14_per_cm2": {"Eu": 7.26}, "method": "Learned potentials made this structure. NEP89 quenched the two films, and PET-MAD relaxed them, and then, with every mass set to 25 u, melted the middle of the stack at 5000 K, held it at 3200 K for 4.5 ps, cooled it to 1400 K in 9 ps and then to 100 K, and relaxed it. r²SCAN in VASP at 420 eV (PAW, Γ point, dipole correction) then relaxed it for up to 12 steps, towards 0.12 eV/Å. Atoms tagged 0 stayed where the potentials put them, and those tagged 2 moved as one body. A threshold shift is the vacuum step of a blank, which is the same stack with a layer of HfO₂, less this stack's. The learned potential is poor for open 4f shells, so it melted Y in place of Eu, and only the DFT relaxation tells the two apart. There Eu is trivalent, with its 4f electrons held in the core, so their levels are left out of the gap. Our DFT code has no PAW file of Eu, Gd or Yb with 4f in the core, so VASP calculated these cells. The undoped ones are our DFT code's.", "check_against_measurements": "This method missed its check: for six elements, differences between mean shifts were 0.32 V off, where 0.25 was allowed and predicting no change gives 0.44. That supports a large change's direction, and not its size. The other quantities are unchecked. No measured shift was compared for Eu.", "limits": "There is no silicon channel, gate metal or fixed charge, and the layer was put at the interface by hand. The potentials have no explicit long-range electrostatics. PET-MAD's energies favour large dipoles more than r²SCAN's do, so it probably exaggerates differences between layers. The slab's free faces can set its gap. The melt's height is fixed by an assumed volume for each oxide, which the added thickness mostly repeats.", "note": "This is one small glass. Its step scatters from glass to glass by 0.6 to 1.2 V, depending on the layer, so only the mean of many is a prediction. A state's shares are of its weight inside VASP's PAW spheres, and another division would give other shares.", "zero_of_the_shifts": "The blank only adds HfO₂ to HfO₂, which should shift nothing, yet its vacuum step lies 0.26 ± 0.05 V from that of the stack with no layer, for an unknown cause. So the zero of these shifts is unsure by about that much, and those from the blank were mostly more negative than the measured ones.", "threshold_shift_of_all_cells_V": {"mean": -0.406, "standard_error": 0.071, "cells": 128, "mean_from_the_stack_with_no_layer": -0.141}, "r2SCAN": {"vacuum_step_hafnia_less_silica_eV": -1.408, "slab_gap_eV": 4.337, "highest_filled_state_shares": {"O": 0.9, "Si": 0.0, "Hf": 0.03, "Eu": 0.07}, "lowest_empty_state_shares": {"O": 0.15, "Si": 0.0, "Hf": 0.85, "Eu": 0.01}, "threshold_shift_V": -0.151, "largest_force_left_eV_per_angstrom": 0.094, "dopants": {"Eu": {"effective_coordination_number": 5.51, "oxygen_bond_angstrom": 2.298, "share_of_its_oxygens_on_Si": 0.43, "share_of_its_oxygens_on_Hf": 0.69}}, "Si_O_Si_bridges": 41, "oxygens_on_one_Si": 14, "O_O_bonds": 0}, "structure_from_the_learned_potentials": {"cell_angstrom": [10.5, 10.5, 29.0], "elements": "O O Si O O O O Si Si O O Si O O O Si O O Si Si Si O O Si O O O Si O O Si Si O O O O O Si Si O O O Si Si O O Si O O Si O O O O O O O O O Si O Si Si O O O O Si Si O O Si O Hf O Hf O Hf Hf O O Hf Hf O O O O Hf O O O O O O O Hf O Hf O Hf O Hf O O Hf O O Hf O O O Hf O Hf O O O O O Hf O O O Hf O O O O Hf Hf O Hf Hf Hf O O O Hf O O O O O Hf O Eu O Eu O Eu Eu O O O O Eu O O O Eu O Eu O Eu", "tags": "01110100010100111001001000001100110001001010111011101010000110101111011111221112112122221122211211111212211122222222111112111212122112122221122211111111111111111111", "positions_angstrom": [[2.293, 9.936, 7.053], [8.242, 6.646, 10.034], [6.7, 6.18, 9.646], [3.152, 5.216, 10.768], [10.026, 10.475, 7.258], [9.968, 7.352, 12.111], [7.614, 9.796, 5.95], [3.198, 8.731, 6.459], [0.568, 2.601, 8.526], [5.502, 0.594, 10.522], [9.346, 1.275, 5.161], [2.806, 10.212, 12.893], [1.461, 1.271, 8.534], [9.196, 4.045, 5.293], [6.029, 7.563, 16.182], [6.548, 4.017, 11.733], [5.687, 7.106, 10.469], [6.15, 9.936, 8.105], [1.002, 10.329, 7.953], [4.865, 1.09, 16.326], [3.392, 6.002, 7.335], [3.493, 7.612, 7.612], [9.615, 0.914, 14.258], [0.441, 7.893, 5.659], [5.853, 1.203, 6.144], [0.282, 7.858, 7.3], [1.754, 5.787, 7.402], [6.083, 5.442, 6.601], [7.92, 3.367, 12.276], [3.658, 0.891, 12.189], [0.398, 6.431, 8.111], [9.341, 2.633, 6.082], [5.338, 2.044, 15.118], [3.673, 2.654, 10.083], [2.081, 8.043, 5.387], [0.166, 2.857, 6.984], [4.703, 9.292, 5.977], [3.035, 4.104, 9.619], [6.062, 10.117, 6.489], [10.09, 9.16, 5.077], [5.407, 2.848, 11.986], [6.029, 2.026, 8.604], [10.264, 7.371, 13.758], [9.2, 10.286, 5.853], [0.247, 9.885, 9.426], [1.471, 3.78, 9.178], [10.283, 0.981, 12.771], [9.614, 5.577, 7.515], [9.54, 0.219, 11.568], [4.514, 1.743, 11.123], [9.851, 2.04, 9.491], [6.267, 6.156, 8.044], [3.07, 8.682, 12.346], [4.55, 5.86, 6.134], [0.768, 1.818, 17.977], [10.116, 6.56, 5.147], [7.469, 5.895, 5.827], [5.995, 3.833, 6.604], [8.076, 2.392, 7.062], [6.474, 0.563, 9.23], [3.013, 9.999, 14.498], [9.087, 5.544, 5.938], [9.492, 3.782, 12.461], [3.85, 4.76, 8.305], [8.018, 0.266, 9.561], [8.852, 7.086, 14.468], [9.768, 4.88, 11.307], [9.587, 0.464, 9.955], [6.465, 2.39, 7.087], [6.59, 4.622, 10.24], [0.336, 6.626, 9.69], [9.665, 6.417, 10.819], [6.414, 2.147, 19.866], [7.952, 0.866, 19.829], [4.637, 0.63, 21.913], [8.129, 1.892, 23.492], [6.01, 4.81, 15.931], [1.2, 5.695, 19.781], [4.436, 5.798, 19.823], [6.375, 3.043, 23.921], [2.902, 1.918, 19.296], [9.65, 8.928, 18.396], [9.876, 4.477, 22.39], [2.719, 7.008, 19.829], [4.637, 5.88, 21.908], [9.882, 0.601, 23.866], [1.126, 0.635, 21.909], [4.631, 7.139, 23.489], [8.312, 2.221, 17.63], [8.407, 4.762, 18.186], [9.885, 8.292, 23.919], [8.133, 8.608, 22.106], [4.634, 8.606, 22.101], [6.013, 10.363, 16.25], [1.121, 4.382, 18.204], [4.63, 1.892, 23.492], [6.389, 10.054, 20.313], [6.261, 8.775, 17.768], [6.43, 5.119, 20.05], [4.439, 6.081, 16.578], [7.836, 7.676, 18.644], [1.127, 1.892, 23.491], [1.101, 9.69, 18.384], [1.126, 3.359, 22.099], [1.129, 7.143, 23.486], [2.898, 10.086, 20.309], [4.972, 7.222, 18.459], [1.322, 4.25, 14.538], [6.386, 0.601, 23.864], [4.629, 3.354, 22.097], [2.879, 5.85, 23.851], [9.882, 9.729, 22.393], [8.125, 5.885, 21.909], [2.878, 4.473, 22.387], [8.127, 3.358, 22.101], [1.121, 5.883, 21.906], [5.104, 1.924, 17.742], [9.771, 1.968, 20.017], [10.275, 7.072, 19.165], [2.498, 2.88, 17.388], [4.689, 9.905, 18.364], [2.88, 8.29, 23.917], [2.875, 4.574, 20.347], [4.691, 0.895, 19.723], [9.895, 4.676, 20.262], [6.38, 5.85, 23.865], [2.92, 7.434, 16.653], [6.38, 8.291, 23.923], [8.324, 6.029, 19.681], [6.385, 9.725, 22.395], [8.137, 0.634, 21.911], [1.188, 0.744, 19.716], [9.867, 3.261, 18.529], [6.378, 4.476, 22.392], [7.872, 10.132, 18.15], [9.877, 3.044, 23.919], [2.88, 0.6, 23.86], [8.131, 7.14, 23.493], [2.878, 3.041, 23.917], [9.798, 9.823, 16.565], [3.062, 4.453, 15.935], [1.132, 8.609, 22.095], [9.876, 5.851, 23.861], [2.883, 9.725, 22.392], [9.737, 9.922, 20.16], [4.58, 3.825, 14.186], [10.454, 2.502, 12.239], [4.168, 6.697, 11.824], [6.036, 5.161, 12.792], [1.07, 0.319, 15.473], [2.974, 8.638, 18.522], [4.368, 4.666, 18.146], [1.014, 6.281, 14.094], [2.643, 3.769, 13.296], [9.831, 4.254, 13.951], [6.902, 6.33, 14.618], [3.2, 1.075, 16.477], [0.53, 8.694, 14.307], [4.324, 6.401, 14.315], [2.586, 7.825, 14.561], [1.2, 2.626, 15.715], [8.188, 0.66, 16.075], [1.296, 0.397, 12.967], [6.445, 3.646, 18.034]]}, "structure_after_r2SCAN": {"cell_angstrom": [10.5, 10.5, 29.0], "elements": "O O Si O O O O Si Si O O Si O O O Si O O Si Si Si O O Si O O O Si O O Si Si O O O O O Si Si O O O Si Si O O Si O O Si O O O O O O O O O Si O Si Si O O O O Si Si O O Si O Hf O Hf O Hf Hf O O Hf Hf O O O O Hf O O O O O O O Hf O Hf O Hf O Hf O O Hf O O Hf O O O Hf O Hf O O O O O Hf O O O Hf O O O O Hf Hf O Hf Hf Hf O O O Hf O O O O O Hf O Eu O Eu O Eu Eu O O O O Eu O O O Eu O Eu O Eu", "tags": "01110100010100111001001000001100110001001010111011101010000110101111011111221112112122221122211211111212211122222222111112111212122112122221122211111111111111111111", "positions_angstrom": [[2.293, 9.936, 7.053], [8.208, 6.778, 9.956], [6.682, 6.268, 9.618], [3.137, 5.224, 10.746], [10.026, 10.475, 7.258], [9.865, 7.519, 12.027], [7.614, 9.796, 5.95], [3.198, 8.731, 6.459], [0.568, 2.601, 8.526], [5.466, 0.605, 10.522], [9.346, 1.275, 5.161], [2.69, 10.404, 12.876], [1.461, 1.271, 8.534], [9.196, 4.045, 5.293], [5.782, 7.714, 16.118], [6.454, 4.108, 11.681], [5.66, 7.224, 10.398], [6.15, 9.936, 8.105], [1.002, 10.329, 7.953], [4.593, 1.229, 16.273], [3.392, 6.002, 7.335], [3.493, 7.612, 7.612], [9.448, 1.076, 14.179], [0.441, 7.893, 5.659], [5.853, 1.203, 6.144], [0.282, 7.858, 7.3], [1.754, 5.787, 7.402], [6.083, 5.442, 6.601], [7.795, 3.424, 12.239], [3.604, 1.042, 12.191], [0.398, 6.431, 8.111], [9.341, 2.633, 6.082], [5.144, 2.179, 15.092], [3.642, 2.652, 10.002], [2.081, 8.043, 5.387], [0.166, 2.857, 6.984], [4.703, 9.292, 5.977], [3.01, 4.114, 9.596], [6.062, 10.117, 6.489], [10.09, 9.16, 5.077], [5.331, 2.93, 11.9], [6.029, 2.026, 8.604], [10.077, 7.584, 13.677], [9.2, 10.286, 5.853], [0.239, 9.888, 9.422], [1.445, 3.797, 9.172], [10.177, 1.122, 12.726], [9.614, 5.577, 7.515], [9.508, 0.267, 11.549], [4.48, 1.787, 11.072], [9.837, 2.039, 9.464], [6.267, 6.156, 8.044], [2.94, 8.898, 12.264], [4.55, 5.86, 6.134], [0.507, 2.066, 17.914], [10.116, 6.56, 5.147], [7.469, 5.895, 5.827], [5.995, 3.833, 6.604], [8.076, 2.392, 7.062], [6.458, 0.563, 9.235], [2.886, 10.172, 14.48], [9.087, 5.544, 5.938], [9.343, 3.894, 12.433], [3.85, 4.76, 8.305], [7.997, 0.263, 9.558], [8.662, 7.33, 14.373], [9.624, 5.014, 11.31], [9.568, 0.469, 9.935], [6.465, 2.39, 7.087], [6.576, 4.718, 10.204], [0.322, 6.652, 9.685], [9.599, 6.533, 10.774], [6.135, 2.349, 19.819], [7.677, 1.095, 19.721], [4.346, 0.895, 21.793], [7.838, 2.156, 23.372], [5.771, 4.953, 15.893], [0.914, 5.935, 19.676], [4.146, 6.001, 19.716], [6.084, 3.308, 23.8], [2.639, 2.144, 19.199], [9.335, 9.148, 18.298], [9.585, 4.742, 22.269], [2.449, 7.216, 19.735], [4.346, 6.144, 21.787], [9.592, 0.866, 23.746], [0.835, 0.9, 21.788], [4.34, 7.404, 23.369], [8.07, 2.406, 17.569], [8.173, 5.001, 18.077], [9.594, 8.557, 23.798], [7.842, 8.872, 21.985], [4.343, 8.871, 21.98], [5.685, 10.462, 16.174], [0.851, 4.622, 18.101], [4.339, 2.157, 23.372], [6.12, 10.279, 20.216], [5.978, 8.952, 17.696], [6.156, 5.352, 19.94], [4.22, 6.23, 16.498], [7.559, 7.892, 18.568], [0.836, 2.157, 23.37], [0.773, 9.977, 18.221], [0.835, 3.624, 21.979], [0.838, 7.408, 23.365], [2.58, 10.332, 20.201], [4.716, 7.39, 18.364], [1.1, 4.445, 14.503], [6.095, 0.866, 23.743], [4.338, 3.618, 21.977], [2.588, 6.115, 23.731], [9.591, 9.994, 22.272], [7.834, 6.15, 21.788], [2.587, 4.738, 22.266], [7.836, 3.623, 21.981], [0.83, 6.148, 21.785], [4.892, 2.029, 17.692], [9.482, 2.215, 19.924], [10.002, 7.307, 19.044], [2.227, 3.136, 17.333], [4.43, 10.072, 18.323], [2.589, 8.554, 23.797], [2.571, 4.81, 20.241], [4.418, 1.106, 19.626], [9.621, 4.921, 20.156], [6.089, 6.115, 23.745], [2.684, 7.533, 16.556], [6.089, 8.556, 23.802], [8.054, 6.25, 19.574], [6.094, 9.99, 22.274], [7.846, 0.899, 21.79], [0.898, 0.981, 19.613], [9.602, 3.488, 18.433], [6.087, 4.741, 22.271], [7.572, 10.343, 18.065], [9.586, 3.308, 23.798], [2.589, 0.865, 23.739], [7.84, 7.404, 23.373], [2.588, 3.306, 23.797], [9.445, 9.942, 16.448], [2.828, 4.647, 15.837], [0.841, 8.874, 21.975], [9.585, 6.116, 23.741], [2.592, 9.99, 22.272], [9.465, 10.166, 20.052], [4.355, 3.946, 14.052], [10.31, 2.636, 12.175], [4.06, 6.872, 11.717], [5.914, 5.259, 12.711], [0.837, 0.478, 15.506], [2.648, 8.848, 18.379], [4.047, 4.837, 18.062], [0.768, 6.458, 14.057], [2.354, 3.906, 13.232], [9.61, 4.381, 13.933], [6.724, 6.468, 14.552], [2.938, 1.285, 16.447], [0.35, 8.912, 14.191], [4.18, 6.516, 14.21], [2.423, 7.97, 14.444], [0.962, 2.847, 15.683], [7.855, 0.861, 15.925], [1.21, 0.623, 12.945], [6.19, 3.836, 17.946]]}, "run_times": ["melt and quench of 2 cells with the learned potential PET-MAD, 64 runs (164 atoms): 2,331 to 5,099 s each on 4 vCPUs (AMD EPYC, Intel Xeon).", "r²SCAN relaxation in VASP, 128 runs (164 atoms): 930 to 4,250 s each on 16 vCPUs (AMD EPYC, Intel Xeon).", "HSE06 single point in VASP, 4 runs (164 atoms): 1,273 to 1,551 s each on 16 vCPUs (AMD EPYC)."]}